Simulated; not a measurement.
{"material": "amorphous Al₇₂Si₂₈ oxynitride with 40% N", "family": "silicate glasses and oxynitrides", "design": {"base": "Al", "second": "Si", "second_percent": 28, "third": null, "third_percent": 0, "fourth": null, "fourth_percent": 0, "nitrogen": 40}, "nominal_atomic_percent": {"Al": 30.42, "N": 23.1, "O": 34.65, "Si": 11.83}, "method": "One cell of this glass, which learned potentials quenched from the melt and DFT then relaxed. One cell's values scatter about the glass's. Springs kept the hot anions from pairing. So fast a quench leaves more disorder than a real glass has, and the composition may really crystallise or unmix. VASP then calculated the cells in r²SCAN+rVV10 at one k-point, without spin. A learned potential proposes how the ions follow a strain or a field, and directions in which it slides are pinned. That can leave one cell's modulus a fifth too high. The moduli are Voigt's averages, an upper bound. Neighbours are counted within 1.32 times the cation's usual distance to its three nearest anions, and their means are over the cations. The mean bond length averages each kind of bond's median. The formation energy is from the elements' crystals and molecules, with no correction. The electrons' responses are plain r²SCAN's. The spectrum is of independent electrons on a finer mesh, with the empty bands raised by HSE06's shift. Tauc's line is fitted where α is 30,000 to 200,000 per cm, and no gap is given where it ends well below the cells' lowest transitions. The index is at 633 nm, from ε∞ in a finite field, with that spectrum's dispersion.", "check_against_measurements": {"summary": "Against measurements on dense films and bulk glasses of oxides and oxynitrides, this method's mean error, and its root-mean-square error in a change, were: density 1% low and 5% (45 cases); Young's modulus 18% low and 21% (29 cases); index 1% high and 3% (34 cases); dielectric constant κ 3% low and 37% (76 cases); Tauc gap 13% low and 23% (31 cases, and 1 with no value). Over amorphous materials of all sorts, they were 1% high and 2% for 50 bond lengths, and 1% high and 13% for 53 coordination numbers. No formation energy or thermal conductivity was compared.", "properties": {"density": {"bar": "met", "least_change_taken_as_resolved": "12%"}, "Young's modulus": {"bar": "missed, with an error in a change of 21% (23% among films), against a bar of 11% and 64% for predicting no change", "least_change_taken_as_resolved": "26%"}, "refractive index": {"bar": "missed, with an error in a change of 4.1% among films, against a bar of 3.5% and 19% for predicting no change", "least_change_taken_as_resolved": "7%"}, "dielectric constant κ": {"bar": "missed, with an error in a change of 37% (45% among films), against a bar of 15% and 90% for predicting no change", "least_change_taken_as_resolved": "45%"}, "Tauc gap": {"bar": "missed, with an error in a change of 23%, against a bar of 9% and 39% for predicting no change", "least_change_taken_as_resolved": "26%"}, "mean bond length": {"bar": "missed, with an error in a change of 2.7% among films, against a bar of 2% and 22% for predicting no change", "least_change_taken_as_resolved": "4%"}, "mean coordination number": {"bar": "missed, with an error in a change of 13% (15% among films), against a bar of 10% and 69% for predicting no change", "least_change_taken_as_resolved": "17%"}}}, "atoms_in_the_cell": {"Al": 29, "N": 23, "O": 33, "Si": 12}, "density_g_per_cm3": 3.05, "youngs_modulus_gpa": 192.546, "mean_coordination": 4.244, "mean_bond_length_angstrom": 1.805, "formation_energy_ev_per_atom": -2.305, "bulk_modulus_gpa": 145.729, "shear_modulus_gpa": 75.226, "failures": [], "structure_from_the_learned_potential": {"cubic_cell_side_angstrom": 10.246, "positions_angstrom": {"Al": [[7.101, 3.592, 4.71], [4.392, 5.039, 9.014], [2.184, 0.885, 2.735], [2.512, 8.223, 1.882], [5.425, 7.938, 6.959], [8.832, 1.302, 10.12], [8.202, 9.447, 7.971], [10.164, 9.987, 1.501], [6.211, 3.489, 7.46], [1.079, 5.553, 9.192], [9.398, 6.597, 6.918], [0.463, 4.392, 6.1], [4.609, 4.988, 2.098], [6.199, 1.18, 9.645], [7.957, 3.677, 9.863], [2.608, 9.104, 6.475], [5.52, 0.355, 6.893], [1.322, 8.927, 4.267], [1.679, 1.853, 5.317], [9.668, 2.574, 2.898], [0.527, 8.473, 8.907], [9.796, 9.799, 5.968], [4.87, 1.616, 4.132], [3.732, 3.94, 5.693], [5.177, 7.33, 0.989], [3.653, 2.228, 8.202], [1.857, 4.9, 3.455], [0.199, 5.815, 1.458], [2.452, 3.432, 0.72]], "N": [[1.328, 10.201, 5.723], [9.024, 2.637, 8.866], [7.216, 2.282, 0.507], [8.661, 9.041, 1.775], [2.756, 8.014, 4.915], [5.508, 1.797, 8.02], [6.799, 9.191, 6.826], [5.323, 6.949, 5.477], [3.49, 8.005, 0.37], [7.668, 3.174, 6.446], [10.214, 4.453, 2.885], [5.592, 1.305, 2.534], [1.277, 9.45, 2.529], [6.879, 7.319, 0.08], [4.956, 6.702, 2.923], [7.381, 5.369, 4.152], [9.671, 8.408, 7.411], [9.801, 5.747, 5.328], [0.437, 10.013, 9.932], [7.906, 2.661, 3.349], [7.641, 10.054, 9.647], [2.163, 1.667, 1.038], [7.245, 8.207, 4.065]], "O": [[5.771, 0.414, 5.115], [4.714, 5.623, 0.445], [1.815, 3.853, 5.046], [4.755, 7.123, 8.358], [6.558, 4.608, 9.023], [2.528, 0.948, 8.595], [3.533, 3.476, 9.5], [3.653, 9.725, 2.399], [5.881, 3.898, 2.173], [5.249, 3.191, 4.924], [7.933, 6.435, 7.894], [0.434, 7.015, 9.996], [1.081, 4.533, 0.347], [1.704, 6.549, 2.382], [0.354, 5.33, 7.648], [3.059, 2.474, 6.56], [0.779, 1.75, 3.677], [8.448, 0.123, 4.903], [5.963, 9.022, 1.497], [4.769, 0.522, 0.091], [8.998, 0.655, 7.247], [2.766, 5.913, 8.858], [3.026, 4.158, 2.244], [0.106, 2.672, 6.379], [3.383, 5.381, 4.542], [9.177, 6.707, 2.69], [9.646, 1.456, 1.446], [4.673, 4.423, 7.263], [9.884, 8.445, 4.446], [3.146, 1.471, 4.15], [2.188, 8.306, 8.124], [4.252, 9.397, 7.006], [8.617, 5.246, 0.077]], "Si": [[8.948, 2.328, 7.211], [3.305, 7.486, 9.067], [1.782, 0.765, 9.964], [7.515, 6.087, 9.399], [9.083, 5.442, 3.841], [6.723, 2.522, 2.145], [8.76, 8.229, 3.253], [7.408, 8.838, 0.649], [4.933, 0.083, 1.631], [3.949, 6.922, 4.488], [6.365, 6.722, 4.135], [7.09, 9.581, 5.108]]}}, "structure_relaxed_by_dft": {"cubic_cell_side_angstrom": 10.236, "positions_angstrom": {"Al": [[7.103, 3.592, 4.7], [4.395, 5.043, 8.996], [2.184, 0.881, 2.742], [2.513, 8.218, 1.884], [5.426, 7.91, 6.963], [8.811, 1.313, 10.113], [8.193, 9.446, 7.965], [10.155, 9.99, 1.503], [6.202, 3.485, 7.438], [1.068, 5.528, 9.181], [9.384, 6.592, 6.9], [0.469, 4.39, 6.092], [4.604, 4.985, 2.094], [6.187, 1.183, 9.639], [7.945, 3.682, 9.85], [2.599, 9.088, 6.475], [5.501, 0.342, 6.893], [1.324, 8.911, 4.269], [1.67, 1.853, 5.31], [9.663, 2.576, 2.886], [0.519, 8.449, 8.902], [9.787, 9.795, 5.962], [4.866, 1.615, 4.134], [3.723, 3.933, 5.682], [5.168, 7.327, 0.985], [3.649, 2.233, 8.189], [1.859, 4.901, 3.452], [0.212, 5.828, 1.453], [2.456, 3.421, 0.72]], "N": [[1.331, 10.193, 5.714], [9.026, 2.64, 8.863], [7.204, 2.289, 0.504], [8.65, 9.044, 1.774], [2.753, 8.004, 4.924], [5.504, 1.797, 8.008], [6.789, 9.177, 6.82], [5.329, 6.933, 5.472], [3.486, 8.015, 0.366], [7.67, 3.185, 6.435], [10.212, 4.456, 2.871], [5.588, 1.306, 2.534], [1.272, 9.441, 2.531], [6.869, 7.324, 0.063], [4.95, 6.693, 2.924], [7.387, 5.362, 4.132], [9.656, 8.401, 7.404], [9.81, 5.75, 5.311], [0.446, 9.986, 9.929], [7.907, 2.655, 3.344], [7.632, 10.056, 9.636], [2.175, 1.653, 1.037], [7.24, 8.197, 4.062]], "O": [[5.749, 0.403, 5.113], [4.715, 5.621, 0.442], [1.808, 3.84, 5.031], [4.744, 7.081, 8.35], [6.538, 4.61, 9.006], [2.521, 0.954, 8.581], [3.533, 3.472, 9.489], [3.654, 9.704, 2.417], [5.88, 3.905, 2.185], [5.251, 3.189, 4.923], [7.909, 6.425, 7.863], [0.434, 6.995, 9.998], [1.085, 4.522, 0.352], [1.718, 6.552, 2.389], [0.34, 5.319, 7.639], [3.054, 2.462, 6.546], [0.775, 1.748, 3.67], [8.431, 0.132, 4.906], [5.958, 9.005, 1.506], [4.77, 0.512, 0.096], [8.993, 0.659, 7.245], [2.753, 5.899, 8.85], [3.024, 4.154, 2.24], [0.114, 2.668, 6.37], [3.378, 5.374, 4.548], [9.179, 6.712, 2.678], [9.63, 1.46, 1.442], [4.655, 4.41, 7.252], [9.872, 8.449, 4.451], [3.143, 1.483, 4.141], [2.174, 8.285, 8.118], [4.244, 9.366, 7.014], [8.608, 5.25, 0.062]], "Si": [[8.943, 2.334, 7.208], [3.292, 7.468, 9.062], [1.786, 0.751, 9.955], [7.5, 6.086, 9.375], [9.088, 5.441, 3.827], [6.718, 2.524, 2.144], [8.753, 8.231, 3.25], [7.401, 8.838, 0.648], [4.929, 0.077, 1.643], [3.948, 6.916, 4.492], [6.364, 6.706, 4.129], [7.076, 9.567, 5.104]]}}, "run_times": ["melt and quench on the learned potential PET-MAD-S 1.6, 6 runs (97 to 104 atoms): 3,228 to 9,277 s each on 4 vCPUs (AMD EPYC, Intel Xeon).", "r²SCAN+rVV10 relaxation in VASP, 6 runs (97 to 104 atoms): 184 to 327 s each on 16 vCPUs (AMD EPYC, Intel Xeon).", "r²SCAN response to a field in VASP, 4 runs (97 to 104 atoms): 368 to 654 s each on 16 vCPUs (AMD EPYC, Intel Xeon).", "r²SCAN+rVV10 force constants in VASP, 4 runs (97 to 104 atoms): 437 to 658 s each on 16 vCPUs (AMD EPYC, Intel Xeon).", "r²SCAN+rVV10 elastic constants in VASP, 6 runs (97 to 104 atoms): 466 to 852 s each on 16 vCPUs (AMD EPYC, Intel Xeon).", "HSE06 levels in VASP, 4 runs (97 to 104 atoms): 67 to 130 s each on 16 vCPUs (AMD EPYC, Intel Xeon).", "r²SCAN optical spectrum in VASP, 4 runs (97 to 104 atoms): 344 to 701 s each on 16 vCPUs (AMD EPYC)."]}